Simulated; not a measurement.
{"formula": "SnGeO3", "space_group": "R-3", "property": "large polarons", "method": {"name": "r²SCAN, by Fröhlich's model and Feynman's solution of it, from the band masses, the Born charges and the vibrations at Γ", "program": "dft", "known_error": "In our tests on six simple semiconductors and halides, the electrons' coupling lay within 20% of the value that follows from measurements in five (listed by Devreese, arXiv:cond-mat/0004497) and was half of it in CuCl (whose measured phonon we took from memory), and holes, edges of d or f bands and compounds of Pb, Bi or Po weren't tested."}, "notes": ["Spin–orbit coupling is left out. Where an edge is made of the levels of Sn, other than s levels, it can change that carrier's mass severalfold, and the other values change with the mass.", "Masses are in electron masses, at the polar phonons' energy from each band edge, and α is the Fröhlich coupling. The model leaves out short-range forces, which can trap a carrier whatever its α.", "Here k is in the reciprocal vectors of the cell that is given.", "The remaining notes are on the crystal's structure and ground state.", "The gap in r²SCAN is typically 20 to 30% too narrow, by our tests."], "caution": "The crystal's structure or ground state is in some doubt; see the notes after the results.", "structure": {"cell": {"a": 15.534, "c": 7.192}, "sites": [["Sn", "18f", 0.0308, 0.2475, 0.4791], ["Ge", "18f", 0.0372, 0.2202, 0.9798], ["O", "18f", 0.0056, 0.7443, 0.215], ["O", "18f", 0.0161, 0.4462, 0.8039], ["O", "18f", 0.0621, 0.8794, 0.9003]], "relaxed_in": "r²SCAN", "starting_structure": "a calculated one from the Alexandria database"}, "values": {"electron_frohlich_coupling": 3.2, "electron_polaron_binding_meV": 126, "electron_polaron_mass_m_e": 1.3, "hole_frohlich_coupling": 4.65, "hole_polaron_binding_meV": 187, "hole_polaron_mass_m_e": 4.3, "mean_longitudinal_polar_phonon_meV": 38}, "ground_state": {"method": "r²SCAN", "program": "dft", "energy_above_hull_meV_per_atom": 62, "magnetic_order": "none"}, "notes_on_the_results": {"notes": ["ε∞ is 3.88 and ε₀ is 16.4, and 1/ε∞ − 1/ε₀, as a mean over directions, is 0.195. The longitudinal polar modes that screen most lie between 9 and 100 meV. One mean stands for them only roughly.", "Electrons, at a point near k = (0, 0, 0.43): the conductivity mass is 0.62, and α uses ⟨√m⟩² = 0.63. Summed over the polar modes, α is 3.20, and with a mean phonon of 38 meV the length √(ħ/2mω) is 12.7 Å. The polaron is bound by 126 meV, and its mass is 1.3.", "Holes, at the zone-boundary point k = (0, 1, 0.5): the conductivity mass is 1.3, and α uses ⟨√m⟩² = 1.3. Summed over the polar modes, α is 4.65, and with a mean phonon of 38 meV the length √(ħ/2mω) is 8.8 Å. The polaron is bound by 187 meV, and its mass is 4.3.", "The remaining notes are on the crystal's structure and ground state.", "Another structure of this formula, one from OQMD in space group R-3 too but with its atoms arranged differently, lies 61 meV per atom below the crystal."]}, "run_times": {"this_property": ["r²SCAN DFPT Γ-point phonons, permittivity and Born charges with their ground state (30 atoms, 32 k-points, further k-points of its own for the field's response): 1.8 min on 16 vCPUs (AMD EPYC).", "r²SCAN single point with band energies, 2 runs (30 atoms, 28 k-points): 31 s (bands at 77 k-points) and 43 s (bands at 133 k-points) on 16 vCPUs (AMD EPYC).", "Together these used 49 vCPU-minutes."]}}